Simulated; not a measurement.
{"title": "The residual resistivity of Mo (bcc) with Zn on sites of Mo, 6.0 for each 100 of all its sites", "composition, at.%": {"Mo": 94.0, "Zn": 6.0}, "the perfect crystal": "Mo (bcc), Im-3m (229)", "series": ["The residual resistivity of Mo (bcc) with Zn on sites of Mo", "The residual resistivity of Mo (bcc) with defects, about 6 for each 100 of all the crystal's sites", "The residual resistivity of metals with Zn on sites of the host, about 6 for each 100 of all the crystal's sites"], "method": "The Kubo–Greenwood formula, summed by our own script on the levels and velocities of plane-wave PAW DFT in VASP 6.6.1, in r²SCAN, PBEsol and LDA, all on structures that PBEsol relaxed at 400 eV on 2×2×2 k-points. Each method has one self-consistent run on each cell, on 8 other inequivalent k-points, at 400 eV, with a Gaussian smearing of 0.1 eV and the PBE PAW datasets Zn and Mo. The runs have no spin, and no moments were tried. A periodic cell conducts perfectly by itself, so each one's conductivity, as a mean over directions, was summed with an added scattering rate η of 0.1 to 0.5 eV (a Lorentzian's half width), and fitted to 1/(ρ + aη) + cη. The result is the cells' mean ρ, and the extrapolation is our own. The atoms are at rest, so it leaves out phonons, as well as grain boundaries, surfaces, spin–orbit coupling and localisation beyond the cell.", "structures found by": "Three supercells of different shapes each had 200 Mo sites. In each, 12 random Mo atoms were replaced by Zn. Each cell was shaken and relaxed on the learned potential PET-MAD, and PBEsol then relaxed its atoms and its cell. The disorder is frozen in, and wasn't annealed. We didn't calculate whether the crystal would hold so much, or would hold it in this form, so a real film may instead have other defects, clusters or a second phase.", "our tests": "We compared about 680 of our results with about 3 defects for each 100 sites, in PBEsol, with the dilute limit by another method and program, which they needn't match exactly. In hosts with ample carriers, about 530 defects with no spin gave a median of 0.99 times that limit, with four fifths between 0.78 and 1.22 times, and all between 0.3 and 2.5. Another 70 weak scatterers, whose limit is under 5 µΩ·cm, gave 0.8 to 2.3 times, and 34 that were run with spin 0.2 to 1.9. In semimetals and other hosts with few carriers, 46 gave 0.1 to 3.3 times. That leaves out the cases that we call unresolved and ten whose guests lay in another place, and no larger amount was compared. The functionals share these errors, so their spread is no bound on them.", "lab check": "This method narrowly passed its lab check on crystals. r²SCAN (or PBEsol, for three with moments) was off by a factor of 1.32 on average, where our limit for passing is 1.35, against the measured residual resistivities of 21 crystals with 2 to 26% of vacancies or solutes. It gave 0.6 to 1.3 times the measured value, but 3.5 times for one nitride whose perfect crystal is unstable. It put in the right order all ten pairs that differ only in amount, and whose measured values differ by over 20%. None had interstitials or exchanged atoms, and none was of NiAl, TiN, Ru, Mo, Rh or Ir.", "results": {"r²SCAN": {"the residual resistivity, in µΩ·cm": 36.8, "the same from each cell alone, µΩ·cm": [37.3, 37.2, 36.0], "the same from η of 0.2 to 0.6 eV, µΩ·cm": 38.9, "the same for the perfect crystal, which should give zero, µΩ·cm": 0.1, "states at the Fermi level, per eV and atom": 0.54, "the perfect crystal's states there": 0.52}, "PBEsol": {"the residual resistivity, in µΩ·cm": 36.3, "the same from each cell alone, µΩ·cm": [36.6, 36.0, 36.3], "the same from η of 0.2 to 0.6 eV, µΩ·cm": 38.3, "the same for the perfect crystal, which should give zero, µΩ·cm": 0.1, "states at the Fermi level, per eV and atom": 0.59, "the perfect crystal's states there": 0.57}, "LDA": {"the residual resistivity, in µΩ·cm": 36.2, "the same from each cell alone, µΩ·cm": [36.7, 35.1, 36.7], "the same from η of 0.2 to 0.6 eV, µΩ·cm": 38.0, "the same for the perfect crystal, which should give zero, µΩ·cm": 0.1, "states at the Fermi level, per eV and atom": 0.59, "the perfect crystal's states there": 0.57}}, "the methods' range, as % of their mean": 2, "the resistivity over the number of defects for each 100 of all the sites, µΩ·cm": {"r²SCAN": 6.1, "PBEsol": 6.0, "LDA": 6.0}, "each element's rough share of the states at the Fermi level within the atoms' spheres, in r²SCAN, %": {"Mo": 98, "Zn": 2}, "the relaxed cells, in PBEsol": {"density, g/cm³": 10.3, "the perfect crystal's density, g/cm³": 10.5, "swelling over the perfect crystal with as many sites, % by volume (unsure by 0.5 points or more)": -0.6, "the largest principal strain of any cell against the perfect crystal, at equal volumes, % (unsure by up to 2 points)": 0.1, "rms move of the atoms from their sites, Å": 0.04, "shortest and typical distance from an atom of the first element to the nearest of the second, Å": {"Zn–Zn": [2.62, 3.19], "Zn–Mo": [2.66, 2.71], "Mo–Mo": [2.62, 2.67]}}, "the first cell": {"vectors, Å": [[-3.11, -6.23, -12.461], [3.121, -12.46, 6.228], [-14.019, -1.549, 4.675]], "atoms, Å": [["Zn", -4.65, -17.13, -4.68], ["Zn", -7.77, -17.13, 1.57], ["Zn", -1.52, -13.99, -1.54], ["Zn", 0.0, -12.45, -0.01], ["Zn", -9.33, -9.36, 0.0], ["Zn", -9.35, -6.2, 0.0], ["Zn", -9.36, -12.45, 6.23], ["Zn", -1.55, -4.66, -1.56], ["Zn", -0.01, -9.34, 3.12], ["Zn", -4.67, -7.79, 4.67], ["Zn", -1.54, -4.68, 1.56], ["Zn", -10.92, -4.69, 4.66], ["Mo", -9.34, -18.68, -3.12], ["Mo", -7.73, -17.14, -4.66], ["Mo", -6.23, -15.57, -6.23], ["Mo", -6.25, -18.71, -3.1], ["Mo", -3.09, -15.56, -6.3], ["Mo", -1.54, -14.0, -7.75], ["Mo", -1.59, -17.15, -4.68], ["Mo", -14.01, -14.01, -4.68], ["Mo", -12.46, -12.5, -6.23], ["Mo", -14.01, -17.13, -1.55], ["Mo", -12.45, -15.56, -3.12], ["Mo", -10.9, -14.01, -4.67], ["Mo", -9.37, -12.44, -6.22], ["Mo", -7.8, -10.94, -7.78], ["Mo", -6.24, -9.34, -9.34], ["Mo", -4.67, -7.84, -10.9], ["Mo", -12.48, -18.68, -0.02], ["Mo", -10.9, -17.15, -1.56], ["Mo", -9.34, -15.58, -3.11], ["Mo", -7.78, -14.01, -4.72], ["Mo", -6.21, -12.44, -6.21], ["Mo", -4.66, -10.89, -7.83], ["Mo", -3.09, -9.34, -9.32], ["Mo", -7.78, -17.13, -1.51], ["Mo", -6.24, -15.56, -3.1], ["Mo", -4.66, -14.07, -4.66], ["Mo", -3.11, -12.46, -6.23], ["Mo", -1.55, -10.9, -7.78], ["Mo", -4.67, -17.14, -1.61], ["Mo", -3.1, -15.57, -3.12], ["Mo", -1.54, -14.02, -4.62], ["Mo", 0.03, -15.59, -3.13], ["Mo", -15.58, -9.31, -6.22], ["Mo", -14.02, -7.83, -7.79], ["Mo", -14.0, -10.9, -4.72], ["Mo", -12.44, -9.34, -6.21], ["Mo", -10.9, -7.78, -7.8], ["Mo", -14.01, -14.01, -1.56], ["Mo", -12.46, -12.45, -3.12], ["Mo", -10.89, -10.88, -4.67], ["Mo", -9.34, -9.34, -6.22], ["Mo", -7.78, -7.8, -7.78], ["Mo", -6.21, -6.24, -9.33], ["Mo", -12.45, -15.57, 0.0], ["Mo", -10.89, -14.03, -1.56], ["Mo", -9.34, -12.47, -3.12], ["Mo", -7.78, -10.89, -4.67], ["Mo", -6.23, -9.34, -6.24], ["Mo", -4.67, -7.77, -7.78], ["Mo", -3.11, -6.23, -9.36], ["Mo", -10.85, -17.12, 1.56], ["Mo", -9.35, -15.54, -0.02], ["Mo", -7.76, -14.02, -1.58], ["Mo", -6.22, -12.46, -3.12], ["Mo", -4.66, -10.92, -4.69], ["Mo", -3.11, -9.35, -6.22], ["Mo", -1.55, -7.79, -7.79], ["Mo", -6.21, -15.56, -0.02], ["Mo", -4.61, -14.01, -1.55], ["Mo", -3.11, -12.44, -3.13], ["Mo", -1.56, -10.9, -4.68], ["Mo", -3.11, -15.58, 0.02], ["Mo", 0.04, -12.43, -3.12], ["Mo", 0.04, -15.56, 0.02], ["Mo", -14.02, -7.78, -4.66], ["Mo", -12.48, -6.24, -6.24], ["Mo", -14.02, -10.89, -1.57], ["Mo", -12.46, -9.33, -3.11], ["Mo", -10.9, -7.74, -4.68], ["Mo", -9.32, -6.24, -6.23], ["Mo", -12.46, -12.46, 0.0], ["Mo", -10.91, -10.93, -1.58], ["Mo", -9.34, -9.35, -3.07], ["Mo", -7.78, -7.78, -4.68], ["Mo", -6.22, -6.23, -6.22], ["Mo", -4.67, -4.62, -7.78], ["Mo", -12.47, -15.58, 3.09], ["Mo", -10.89, -14.01, 1.55], ["Mo", -9.34, -12.41, 0.01], ["Mo", -7.76, -10.92, -1.57], ["Mo", -6.22, -9.34, -3.12], ["Mo", -4.67, -7.79, -4.67], ["Mo", -3.11, -6.22, -6.24], ["Mo", -9.36, -15.56, 3.12], ["Mo", -7.78, -14.06, 1.55], ["Mo", -6.21, -12.46, 0.0], ["Mo", -4.67, -10.9, -1.55], ["Mo", -3.1, -9.33, -3.1], ["Mo", -1.54, -7.79, -4.68], ["Mo", -6.2, -15.55, 3.12], ["Mo", -4.67, -14.0, 1.56], ["Mo", -3.1, -12.43, 0.02], ["Mo", -1.57, -10.88, -1.58], ["Mo", -14.01, -10.88, 1.58], ["Mo", -1.57, -14.03, 1.55], ["Mo", 1.57, -14.03, 1.56], ["Mo", -15.57, -6.23, -3.1], ["Mo", -14.01, -7.77, -1.55], ["Mo", -12.48, -6.24, -3.1], ["Mo", -12.41, -9.34, 0.01], ["Mo", -10.92, -7.78, -1.58], ["Mo", -9.33, -6.24, -3.03], ["Mo", -7.83, -4.67, -4.69], ["Mo", -12.44, -12.43, 3.1], ["Mo", -10.9, -10.92, 1.56], ["Mo", -7.74, -7.78, -1.58], ["Mo", -6.22, -6.22, -3.12], ["Mo", -4.68, -4.68, -4.68], ["Mo", -10.96, -14.02, 4.66], ["Mo", -9.33, -12.46, 3.16], ["Mo", -7.76, -10.94, 1.57], ["Mo", -6.26, -9.34, 0.0], ["Mo", -4.66, -7.79, -1.53], ["Mo", -3.13, -6.23, -3.14], ["Mo", -1.53, -4.67, -4.63], ["Mo", -9.34, -15.51, 6.22], ["Mo", -7.77, -14.01, 4.65], ["Mo", -6.22, -12.46, 3.11], ["Mo", -4.67, -10.89, 1.55], ["Mo", -3.12, -9.33, 0.0], ["Mo", -1.54, -7.75, -1.56], ["Mo", -4.66, -14.0, 4.67], ["Mo", -3.12, -12.46, 3.12], ["Mo", -1.58, -10.9, 1.56], ["Mo", -0.01, -9.4, 0.05], ["Mo", -1.55, -14.02, 4.66], ["Mo", 0.0, -12.41, 3.07], ["Mo", -12.39, -12.43, 6.24], ["Mo", -14.01, -4.67, -1.56], ["Mo", -14.01, -7.79, 1.53], ["Mo", -12.41, -6.2, 0.0], ["Mo", -10.92, -4.65, -1.61], ["Mo", -12.46, -9.33, 3.12], ["Mo", -10.92, -7.79, 1.58], ["Mo", -7.75, -4.65, -1.57], ["Mo", -6.22, -3.11, -3.11], ["Mo", -10.91, -10.86, 4.66], ["Mo", -9.35, -9.34, 3.06], ["Mo", -7.75, -7.79, 1.58], ["Mo", -6.27, -6.22, 0.0], ["Mo", -4.62, -4.67, -1.56], ["Mo", -3.13, -3.08, -3.13], ["Mo", -10.92, -14.03, 7.8], ["Mo", -7.78, -10.88, 4.66], ["Mo", -6.24, -9.35, 3.1], ["Mo", -4.66, -7.79, 1.6], ["Mo", -3.16, -6.25, 0.0], ["Mo", -7.77, -14.01, 7.8], ["Mo", -6.27, -12.47, 6.22], ["Mo", -4.67, -10.86, 4.67], ["Mo", -3.06, -9.36, 3.1], ["Mo", -1.56, -7.72, 1.54], ["Mo", 0.03, -6.29, -0.01], ["Mo", -3.14, -12.47, 6.22], ["Mo", -1.56, -10.92, 4.73], ["Mo", 0.03, -12.48, 6.2], ["Mo", 1.57, -10.94, 4.69], ["Mo", -13.99, -4.66, 1.53], ["Mo", -12.52, -6.25, 3.1], ["Mo", -10.91, -4.65, 1.61], ["Mo", -9.35, -3.15, 0.0], ["Mo", -12.45, -9.32, 6.22], ["Mo", -10.88, -7.73, 4.67], ["Mo", -9.34, -6.23, 3.04], ["Mo", -7.75, -4.65, 1.57], ["Mo", -6.23, -3.11, 0.0], ["Mo", -10.96, -10.88, 7.81], ["Mo", -9.35, -9.39, 6.21], ["Mo", -7.74, -7.79, 4.68], ["Mo", -6.24, -6.22, 3.1], ["Mo", -4.62, -4.66, 1.56], ["Mo", -3.14, -3.09, 0.0], ["Mo", -1.56, -1.6, -1.56], ["Mo", -9.34, -12.45, 9.31], ["Mo", -7.77, -10.88, 7.8], ["Mo", -6.25, -9.35, 6.24], ["Mo", -3.12, -6.22, 3.12], ["Mo", 0.07, -3.08, 0.0], ["Mo", -1.63, -7.77, 4.7], ["Mo", 0.02, -6.3, 3.13], ["Mo", -12.48, -3.09, 3.1], ["Mo", -12.53, -6.23, 6.25], ["Mo", -9.33, -3.09, 3.11], ["Mo", -7.8, -1.56, 1.55], ["Mo", -7.84, -4.67, 4.67], ["Mo", -6.23, -3.12, 3.12], ["Mo", -4.68, -1.51, 1.56], ["Mo", 0.01, -18.68, -6.23]]}, "run_times": ["relaxations with the learned potential PET-MAD, and not DFT, 4 runs (200 atoms): 26 to 41 s each on 4 vCPUs (AMD EPYC).", "PBEsol relaxation, in VASP, 8 runs (200 atoms): 368 to 2,626 s each on 32 vCPUs (AMD EPYC, Intel Xeon).", "r²SCAN single point with optical matrix elements, in VASP, 6 runs (200 atoms): 2,181 to 3,760 s each on 32 vCPUs (AMD EPYC, Intel Xeon).", "PBEsol single point with optical matrix elements, in VASP, 6 runs (200 atoms): 1,168 to 2,966 s each on 32 vCPUs (AMD EPYC, Intel Xeon).", "LDA single point with optical matrix elements, in VASP, 6 runs (200 atoms): 1,130 to 2,717 s each on 32 vCPUs (AMD EPYC)."]}